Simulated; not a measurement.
{"material": "amorphous SiO₂/largely crystalline HfO₂ with an oxide layer of 50% Ce and 50% In", "family": "dipole layers between amorphous silica and largely crystalline hafnia", "design": {"dopant": "Ce", "codopant": "In", "share": 50}, "added_cations_1e14_per_cm2": {"Ce": 3.63, "In": 3.63}, "method": "Learned potentials made this structure. NEP89 quenched the two films, and PET-MAD relaxed them, and then, with every mass set to 25 u, melted the middle of the stack at 5000 K, held it at 3200 K for 4.5 ps, cooled it to 1400 K in 9 ps and then to 100 K, and relaxed it. r²SCAN at 500 eV (PAW, Γ point, dipole correction) then relaxed it for up to 12 steps, towards 0.12 eV/Å. Atoms tagged 0 stayed where the potentials put them, and those tagged 2 moved as one body. The undoped stacks' and crystalline oxides' values were calculated beforehand in the DFT code, with the same PAW files. A threshold shift is the vacuum step of a blank, which is the same stack with a layer of HfO₂, less this stack's.", "check_against_measurements": "This method missed its check: for six elements, differences between mean shifts were 0.32 V off, where 0.25 was allowed and predicting no change gives 0.44. That supports a large change's direction, and not its size. The other quantities are unchecked. No measured shift was compared for Ce. No measured shift was compared for In.", "limits": "There is no silicon channel, gate metal or fixed charge, and the layer was put at the interface by hand. The potentials have no explicit long-range electrostatics. PET-MAD's energies favour large dipoles more than r²SCAN's do, so it probably exaggerates differences between layers. The slab's free faces can set its gap. The melt's height is fixed by an assumed volume for each oxide, which the added thickness mostly repeats.", "note": "This is one small glass. Its step scatters from glass to glass by 0.6 to 1.2 V, depending on the layer, so only the mean of many is a prediction. A state's shares are as the DFT code divides it among the atoms, and another division would give other shares.", "zero_of_the_shifts": "The blank only adds HfO₂ to HfO₂, which should shift nothing, yet its vacuum step lies 0.26 ± 0.05 V from that of the stack with no layer, for an unknown cause. So the zero of these shifts is unsure by about that much, and those from the blank were mostly more negative than the measured ones.", "threshold_shift_of_all_cells_V": {"mean": -0.339, "standard_error": 0.061, "cells": 121, "mean_from_the_stack_with_no_layer": -0.083}, "r2SCAN": {"vacuum_step_hafnia_less_silica_eV": -1.05, "slab_gap_eV": 1.188, "highest_filled_state_shares": {"O": 0.95, "Si": 0.0, "Hf": 0.01, "In": 0.03, "Ce": 0.0}, "lowest_empty_state_shares": {"O": 0.03, "Si": 0.0, "Hf": 0.0, "In": 0.0, "Ce": 0.97}, "threshold_shift_V": -0.095, "largest_force_left_eV_per_angstrom": 0.077, "dopants": {"Ce": {"effective_coordination_number": 5.28, "oxygen_bond_angstrom": 2.256, "share_of_its_oxygens_on_Si": 0.5, "share_of_its_oxygens_on_Hf": 0.4}, "In": {"effective_coordination_number": 4.52, "oxygen_bond_angstrom": 2.102, "share_of_its_oxygens_on_Si": 0.38, "share_of_its_oxygens_on_Hf": 0.44}}, "Si_O_Si_bridges": 43, "oxygens_on_one_Si": 11, "O_O_bonds": 0}, "structure_from_the_learned_potentials": {"cell_angstrom": [10.5, 10.5, 29.0], "elements": "O O O O O O O O O Si O O Si Si O Si Si Si O O O O O O O Si O O O O O Si O O O O O O O O O O Si Si Si O Si O O O Si O O O Si Si O O Si Si Si O Si O Si Si O O Si O Si Si O Hf O O Hf Hf Hf O O Hf Hf O O O O Hf O O O O Hf Hf Hf Hf Hf O O O O Hf Hf O O O Hf O Hf O O O Hf Hf O O Hf O O Hf O Hf O O O Hf Hf O O O O O O Hf O O O O O O O O O O O In O O O O Ce In O O O O O O In Ce O Ce In Ce O O", "tags": "0110111011010100010100100010011100100001110011011111110100010000010011112111221212211112112211111122211222221222112122222212122111112212221211111111111111111111111111", "positions_angstrom": [[2.528, 2.356, 7.881], [3.736, 9.094, 9.266], [9.648, 0.524, 10.746], [9.384, 2.866, 5.608], [0.418, 0.55, 16.207], [10.45, 3.87, 11.929], [2.356, 2.668, 12.794], [5.701, 1.542, 8.266], [4.626, 1.352, 10.502], [2.29, 8.494, 9.731], [9.777, 0.232, 5.878], [9.935, 6.441, 11.992], [1.121, 2.605, 8.655], [9.364, 0.63, 12.355], [4.651, 5.591, 5.338], [5.046, 5.304, 8.492], [5.757, 1.38, 6.653], [10.015, 9.706, 9.862], [10.267, 6.33, 7.693], [8.529, 9.728, 12.767], [6.161, 8.542, 7.996], [0.676, 4.146, 8.498], [5.6, 5.841, 13.58], [8.3, 8.687, 6.326], [2.06, 7.514, 8.479], [2.782, 2.344, 6.262], [2.289, 7.724, 11.14], [6.246, 7.569, 5.553], [6.214, 5.723, 7.46], [3.006, 0.41, 14.808], [1.138, 9.636, 9.755], [9.348, 5.0, 11.54], [2.756, 3.814, 5.574], [6.211, 10.37, 6.179], [6.934, 2.391, 10.565], [10.495, 1.789, 7.813], [9.468, 9.701, 8.332], [2.093, 6.323, 6.169], [4.251, 1.66, 6.04], [5.775, 9.224, 10.562], [1.429, 2.501, 10.256], [9.374, 8.472, 10.708], [6.706, 8.83, 6.499], [8.045, 3.649, 6.194], [5.074, 0.007, 11.337], [3.835, 10.131, 12.292], [3.29, 5.213, 6.157], [7.719, 7.402, 12.858], [8.399, 1.911, 12.641], [4.958, 6.696, 9.421], [3.674, 9.75, 13.866], [5.272, 3.956, 9.403], [6.244, 0.549, 12.37], [7.934, 4.843, 12.342], [1.117, 7.121, 7.208], [6.866, 2.092, 12.173], [1.428, 1.684, 5.613], [7.371, 4.934, 5.366], [9.78, 4.975, 8.46], [1.516, 3.422, 11.629], [6.162, 5.963, 5.855], [6.855, 2.518, 6.218], [9.676, 9.382, 6.761], [8.59, 4.231, 7.634], [10.389, 1.69, 6.182], [5.187, 8.336, 9.29], [3.717, 4.89, 7.687], [0.492, 8.458, 6.516], [9.14, 8.055, 12.293], [9.146, 5.098, 9.936], [5.597, 2.368, 9.64], [7.208, 5.904, 13.387], [3.763, 8.924, 23.662], [3.88, 3.989, 18.326], [7.258, 0.086, 19.963], [3.849, 7.792, 19.726], [2.014, 2.523, 23.232], [2.015, 7.772, 23.229], [2.168, 1.75, 16.144], [7.266, 6.483, 23.598], [0.274, 2.553, 19.668], [3.763, 5.108, 22.131], [5.514, 7.771, 23.23], [0.264, 5.838, 19.907], [7.235, 5.308, 19.976], [0.126, 0.757, 13.316], [3.383, 3.372, 15.596], [0.268, 10.358, 22.131], [7.251, 7.878, 19.739], [5.505, 5.401, 17.862], [0.262, 3.674, 23.655], [5.513, 9.238, 21.842], [1.989, 1.533, 19.549], [5.532, 1.427, 19.525], [5.557, 6.7, 19.502], [0.286, 9.646, 17.871], [7.221, 4.019, 18.309], [7.373, 8.564, 16.062], [0.265, 6.484, 23.598], [3.766, 1.234, 23.604], [2.015, 3.987, 21.84], [7.294, 9.339, 18.264], [3.763, 9.252, 18.326], [9.017, 9.242, 21.838], [2.017, 1.261, 21.65], [9.018, 6.513, 21.644], [9.014, 2.521, 23.225], [0.265, 8.926, 23.656], [9.066, 1.576, 19.48], [7.262, 3.672, 23.651], [5.511, 1.259, 21.644], [7.266, 1.232, 23.595], [8.909, 6.609, 19.498], [2.109, 6.576, 19.452], [5.514, 6.51, 21.646], [8.927, 0.175, 17.955], [5.513, 2.522, 23.225], [9.014, 3.991, 21.837], [9.02, 1.262, 21.642], [0.264, 5.107, 22.13], [2.017, 6.509, 21.646], [7.265, 10.356, 22.129], [0.319, 0.027, 19.857], [3.764, 3.675, 23.657], [1.68, 8.305, 18.596], [7.263, 5.108, 22.13], [3.764, 10.357, 22.135], [0.197, 8.545, 16.135], [2.278, 0.242, 17.821], [0.639, 3.017, 15.666], [3.81, 5.28, 19.959], [3.75, 0.066, 19.999], [2.017, 9.236, 21.838], [9.016, 7.774, 23.226], [5.499, 0.001, 18.053], [3.764, 6.482, 23.602], [0.265, 1.233, 23.601], [5.512, 3.989, 21.835], [5.608, 8.042, 17.927], [7.265, 8.924, 23.655], [7.287, 2.645, 19.819], [2.362, 4.85, 11.706], [8.541, 5.621, 17.779], [3.589, 8.204, 16.492], [7.73, 5.787, 14.93], [7.105, 9.947, 14.386], [2.996, 5.758, 14.385], [5.849, 3.042, 12.964], [5.125, 9.194, 14.395], [10.36, 8.236, 13.392], [9.217, 6.978, 15.986], [1.704, 4.83, 15.901], [9.298, 8.164, 18.276], [3.81, 2.612, 19.84], [2.456, 5.486, 17.744], [0.286, 5.973, 14.979], [2.31, 2.768, 17.88], [7.621, 1.147, 15.294], [0.814, 9.748, 14.515], [3.983, 3.99, 13.452], [2.509, 8.612, 13.901], [1.612, 6.726, 12.896], [9.326, 1.942, 15.932], [5.161, 7.249, 15.816], [8.701, 2.828, 17.717], [5.55, 2.851, 17.96]]}, "structure_after_r2SCAN": {"cell_angstrom": [10.5, 10.5, 29.0], "elements": "O O O O O O O O O Si O O Si Si O Si Si Si O O O O O O O Si O O O O O Si O O O O O O O O O O Si Si Si O Si O O O Si O O O Si Si O O Si Si Si O Si O Si Si O O Si O Si Si O Hf O O Hf Hf Hf O O Hf Hf O O O O Hf O O O O Hf Hf Hf Hf Hf O O O O Hf Hf O O O Hf O Hf O O O Hf Hf O O Hf O O Hf O Hf O O O Hf Hf O O O O O O Hf O O O O O O O O O O O In O O O O Ce In O O O O O O In Ce O Ce In Ce O O", "tags": "0110111011010100010100100010011100100001110011011111110100010000010011112111221212211112112211111122211222221222112122222212122111112212221211111111111111111111111111", "positions_angstrom": [[2.528, 2.356, 7.881], [3.801, 9.089, 9.257], [9.762, 0.544, 10.655], [9.384, 2.866, 5.608], [0.796, 0.413, 15.987], [10.602, 3.877, 11.918], [2.477, 2.6, 12.735], [5.701, 1.542, 8.266], [4.735, 1.369, 10.531], [2.342, 8.523, 9.689], [9.777, 0.232, 5.878], [10.076, 6.419, 11.9], [1.121, 2.605, 8.655], [9.515, 0.602, 12.26], [4.651, 5.591, 5.338], [5.046, 5.304, 8.492], [5.757, 1.38, 6.653], [10.134, 9.726, 9.794], [10.267, 6.33, 7.693], [8.704, 9.694, 12.645], [6.161, 8.542, 7.996], [0.676, 4.146, 8.498], [5.681, 5.822, 13.26], [8.3, 8.687, 6.326], [2.06, 7.514, 8.479], [2.782, 2.344, 6.262], [2.292, 7.754, 11.093], [6.246, 7.569, 5.553], [6.214, 5.723, 7.46], [3.398, 0.26, 14.664], [1.25, 9.718, 9.644], [9.481, 4.97, 11.514], [2.756, 3.814, 5.574], [6.211, 10.37, 6.179], [7.045, 2.407, 10.495], [10.495, 1.789, 7.813], [9.468, 9.701, 8.332], [2.093, 6.323, 6.169], [4.251, 1.66, 6.04], [5.91, 9.211, 10.497], [1.464, 2.45, 10.235], [9.596, 8.452, 10.635], [6.706, 8.83, 6.499], [8.045, 3.649, 6.194], [5.241, -0.008, 11.279], [4.028, 10.015, 12.201], [3.29, 5.213, 6.157], [7.837, 7.383, 12.656], [8.593, 1.909, 12.525], [4.975, 6.682, 9.436], [3.968, 9.545, 13.753], [5.302, 3.959, 9.405], [6.428, 0.53, 12.289], [8.099, 4.795, 12.348], [1.117, 7.121, 7.208], [7.052, 2.067, 12.097], [1.428, 1.684, 5.613], [7.371, 4.934, 5.366], [9.78, 4.975, 8.46], [1.638, 3.367, 11.584], [6.162, 5.963, 5.855], [6.855, 2.518, 6.218], [9.676, 9.382, 6.761], [8.59, 4.231, 7.634], [10.389, 1.69, 6.182], [5.233, 8.314, 9.292], [3.717, 4.89, 7.687], [0.492, 8.458, 6.516], [9.294, 8.026, 12.192], [9.163, 5.065, 9.937], [5.67, 2.382, 9.627], [7.288, 5.924, 13.215], [4.208, 8.702, 23.345], [4.29, 3.79, 17.966], [7.684, -0.098, 19.67], [4.295, 7.597, 19.446], [2.459, 2.301, 22.914], [2.46, 7.55, 22.912], [2.538, 1.619, 15.917], [7.711, 6.261, 23.281], [0.689, 2.368, 19.424], [4.208, 4.886, 21.814], [5.959, 7.549, 22.913], [0.701, 5.642, 19.571], [7.67, 5.092, 19.641], [0.283, 0.706, 13.223], [3.776, 3.276, 15.448], [0.712, 10.136, 21.814], [7.676, 7.661, 19.434], [5.903, 5.228, 17.506], [0.707, 3.451, 23.338], [5.958, 9.016, 21.525], [2.408, 1.361, 19.272], [5.961, 1.245, 19.213], [5.981, 6.488, 19.197], [0.721, 9.464, 17.632], [7.645, 3.817, 17.97], [7.848, 8.558, 15.872], [0.71, 6.262, 23.281], [4.21, 1.011, 23.287], [2.46, 3.765, 21.523], [7.724, 9.16, 18.007], [4.182, 9.072, 18.063], [9.461, 9.02, 21.521], [2.461, 1.039, 21.333], [9.462, 6.291, 21.326], [9.459, 2.299, 22.907], [0.71, 8.703, 23.338], [9.493, 1.399, 19.193], [7.706, 3.45, 23.334], [5.956, 1.037, 21.327], [7.71, 1.01, 23.278], [9.338, 6.391, 19.184], [2.549, 6.396, 19.174], [5.959, 6.288, 21.329], [9.349, -0.016, 17.688], [5.957, 2.3, 22.908], [9.458, 3.768, 21.519], [9.465, 1.04, 21.325], [0.708, 4.885, 21.812], [2.462, 6.287, 21.329], [7.709, 10.134, 21.812], [0.753, -0.158, 19.572], [4.209, 3.452, 23.34], [2.118, 8.144, 18.369], [7.708, 4.885, 21.812], [4.209, 10.134, 21.818], [0.663, 8.347, 15.912], [2.7, 0.095, 17.548], [1.007, 2.865, 15.376], [4.252, 5.075, 19.624], [4.188, -0.123, 19.7], [2.462, 9.014, 21.521], [9.46, 7.552, 22.909], [5.929, -0.19, 17.757], [4.209, 6.26, 23.284], [0.709, 1.01, 23.284], [5.957, 3.766, 21.518], [6.015, 7.847, 17.626], [7.71, 8.701, 23.338], [7.705, 2.457, 19.493], [2.524, 4.768, 11.583], [8.933, 5.474, 17.426], [3.943, 8.042, 16.25], [7.642, 5.931, 14.813], [7.31, 9.914, 14.293], [3.189, 5.636, 14.242], [6.092, 3.008, 12.952], [5.434, 8.966, 14.2], [10.446, 8.143, 13.382], [9.52, 6.95, 15.728], [1.935, 4.69, 15.733], [9.737, 7.972, 18.005], [4.246, 2.418, 19.493], [2.888, 5.357, 17.439], [0.465, 5.754, 14.733], [2.629, 2.648, 17.637], [7.902, 1.134, 15.097], [1.088, 9.65, 14.3], [4.18, 3.905, 13.284], [2.754, 8.459, 13.764], [1.758, 6.606, 12.803], [9.711, 1.777, 15.615], [5.492, 6.981, 15.626], [9.163, 2.67, 17.425], [5.976, 2.663, 17.628]]}, "run_times": ["melt and quench of 2 cells with the learned potential PET-MAD, 64 runs (166 atoms): 2,064 to 6,425 s each on 4 vCPUs (AMD EPYC, Intel Xeon).", "r²SCAN relaxation, 127 runs (166 atoms): 439 to 4,465 s each on 16 vCPUs (AMD EPYC, Intel Xeon).", "HSE06 single point, 4 runs (166 atoms): 802 to 1,595 s each on 16 vCPUs (AMD EPYC, Intel Xeon).", "r²SCAN relaxation, with no result as it passed its time limit: 21,604 s on 16 vCPUs (AMD EPYC)."]}